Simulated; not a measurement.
{"formula": "BiSbS3", "space_group": "Pnma", "property": "barrier to an ion's migration", "of": {"ion": "Bi", "charge": 3, "mechanism": "vacancy", "path": "the easiest"}, "method": {"name": "HSE06 in a supercell, on paths from nudged elastic bands in the learned potential PET-MAD", "program": "The DFT code, with UPET 0.3.1 and ASE 3.30 for the paths", "known_error": "In our tests on 21 barriers of charged defects in insulators, nearly all of them vacancies, HSE06 missed the measured one by 0.16 eV on average and was too low in 17, where r²SCAN missed by 0.13 eV; none of those had a charge of over 2, for which supercells err more."}, "notes": ["The barrier is the least energy, above the lowest form of one isolated vacancy, at which the hops that were found join into an endless path. The energy to make the vacancy, its binding to other defects, and zero-point motion are left out.", "The potential's own figures come from structures that the learned potential PET-MAD relaxed and DFT didn't. The potential was trained on r²SCAN, and has no notion of charge.", "HSE06 samples the supercell's whole zone with one special k-point.", "The search follows a limited number of forms and hops, and can miss a lower path.", "Fixed settings of the search for hops, unless a run says otherwise: BFGS relaxes the defect's forms to 0.015 eV/Å or for 150 steps, whichever comes first. Each hop is first relaxed halfway along, in up to 5 of the roomiest ways past the atoms in between. Only hops that may bear on a barrier, and a few more, get a band, by one of those ways. Another way gets one only if its middle lies below that band's top, so a lower way can be missed. A band starts with 5 to 9 images between its ends, and has springs of 1 eV/Å² and the improved tangent. FIRE moves it to 0.3 eV/Å or for 25 steps, and then, with its top image climbing and looser limits for the others, to 0.04 eV/Å or for 80 steps. A band that passes a resting place is split there. A top image that hasn't settled is then moved on its own, by BFGS. A hop is given up if its ends relax to other places, if over 0.12 eV/Å is left on its top image, or if an atom jumps over 2.2 Å between images. In a larger cell BFGS relaxes each form and saddle to 0.01 eV/Å or for 110 steps, with a saddle kept from moving along its unstable mode, or along its band if none is found. It counts as lost there if its fastest atom's distance to one of its 4 nearest neighbours changes by over 0.3 Å. Any band still running 120 minutes into the search is stopped, and so is any relaxation at 180 minutes.", "Fixed settings of the denser bands in PET-MAD: up to 12 hops that still have no saddle, and may decide the easiest path or the barrier that was asked for, get such bands from two starts, and keep the lower. Those have 7 to 35 images between their ends, whatever number the run has set, and springs of 5 eV/Å². FIRE moves them whole for up to 250 steps, and only then do their top images climb, by BFGS. They are given up 220 minutes into the search, and in this potential the search's other two limits on time are 180 minutes longer than usual.", "Fixed settings of DFT's correction of a hop: it takes up to 10 quasi-Newton steps, which start from the potential's force constants and move no atom over 0.2 Å. They end once the next is predicted to change the energy by under 0.02 eV, or 0.06 after the last that is allowed, and that change is added. A saddle whose first forces reach 0.15 eV/Å (rms) is also tested by a step off it, if any step is left. HSE06 takes its own such steps after the semilocal functional's, from that one's geometry and force constants wherever it has settled the cell.", "The values leave out spin–orbit coupling.", "The remaining notes are on the crystal's structure and ground state.", "Without spin–orbit coupling, the gap in r²SCAN+rVV10 of a compound of Pb, Bi or Po can be far wider than the real one, as it is in PbTe and Bi₂Te₃.", "With spin–orbit coupling a gap in r²SCAN+rVV10 is usually too narrow, so it needn't be nearer the real one than the gap without."], "caution": "Some of these results are doubtful; see the notes after them.", "values": {"barrier_eV": 1.38, "path_crosses_the_crystal": "along b", "hops_calculated_in_DFT": [{"between": "two Bi sites", "length_Å": 3.93, "direction": "along b", "saddle_above_the_lowest_form_eV": 1.38}], "neighbours_of_the_moving_ion": {"at_the_limiting_saddle": "3 S at 2.45 to 2.74 Å, 2 more S at 3.06 to 3.33 Å and 1 Bi at 3.49 Å", "nearest_other_atom_there": "S at 3.55 Å", "nearest_S_there_had_they_not_moved": "2.04 to 3.44 Å", "nearest_S_when_it_is_on_its_lattice_site": "6 at 2.65 to 3.10 Å"}, "by_the_learned_potential_alone": {"barrier_without_size_correction_eV": 1.36, "energies_along_the_limiting_hop_without_size_correction_eV": [0.0, 0.08, 0.7, 1.36, 1.26, 1.36, 0.74, 0.13, 0.0], "limiting_hop_bows_by_Å": 1.0}}, "structure": {"cell": {"a": 11.317, "b": 3.932, "c": 11.14}, "sites": [["Bi", "4c", 0.0083, 0.25, 0.1695], ["Sb", "4c", 0.3481, 0.25, 0.9595], ["S", "4c", 0.0501, 0.25, 0.624], ["S", "4c", 0.2069, 0.25, 0.3097], ["S", "4c", 0.3775, 0.25, 0.56]], "relaxed_in": "r²SCAN+rVV10", "starting_structure": "a calculated one from the Materials Project"}, "ground_state": {"method": "r²SCAN+rVV10", "program": "dft", "energy_above_hull_meV_per_atom": 2, "magnetic_order": "none"}, "notes_on_the_results": {"notes": ["The supercell has 60 atoms and repeats every 11.1 Å, with the crystal's lattice held. The vacancy is made by removing Bi³⁺, against a uniform background charge, so no polaron goes with it. A real vacancy may take a lower charge than that. The lattice is r²SCAN+rVV10's, and HSE06's own could give another barrier. Nothing is added to HSE06 for the dispersion forces that the ground state's method has. The potential has no notion of charge, so its own energies may be those of another charge.", "The barrier isn't corrected for the strain between the defect and its periodic copies, which is often worth 0.1 eV. The potential's correction, from a cell of 240 atoms (19.8 Å), wasn't applied, since not every form and saddle could be followed into that cell. By a sum over point charges, the charge's interaction with its copies makes the barrier too high by about 1.3 eV divided by the static permittivity, which wasn't calculated.", "In the potential, and before any correction for the cell's size, the limiting hop has a resting place on the way, 0.10 eV below the saddle.", "For comparison, r²SCAN+rVV10 by the DFT code puts the limiting saddle 1.39 eV above the same form of the vacancy, in the same supercell, where HSE06 has 1.38.", "On the vacancy as r²SCAN+rVV10 had relaxed it, HSE06 found forces of 0.20 eV/Å (rms), and took 1 step, which moved atoms by up to 0.09 Å. On the saddle as r²SCAN+rVV10 had relaxed it, HSE06 found forces of 0.20 eV/Å (rms), and took 3 steps, which moved atoms by up to 0.13 Å.", "Of 3 candidate hops, the potential has a finished band for each. With no correction for the cell's size, it has the limiting hop's top at 1.36 eV. The lowest hops that this calculation left to the potential are one of 4.26 Å, with its top at 1.99 eV; one of 5.94 Å in the ac plane, at 2.23 eV.", "HSE06's barrier was sought only for the easiest path. In the semilocal functional, the easiest path takes 1.39 eV, and joining hops into one network in all three directions takes 2.25 eV, by a calculation that rests partly on structures which only the potential relaxed. The search tries no hop longer than 6.3 Å, and the 2.25 eV hop is nearly that long, so it may have missed a lower path. The 2.25 eV is by Bi's own sites alone, and a path by way of Sb's is probably lower.", "To the potential this lattice is squeezed, with a mean pressure of 1.0 GPa, which can shift its own values.", "In the supercell the potential has 1.36 eV for the saddle that limits its own easiest path, and on the same structures, with no atom moved, a second potential, PET-OMat, has 1.24 eV."]}, "run_times": {"this_property": ["HSE06 single point, 8 runs: from 36 s (20 atoms, 12 k-points) to 1.8 min (59 atoms, 1 k-point, charged cell) on 16 vCPUs (Intel Xeon), summing to 11 min.", "The learned potential PET-MAD, relaxations and nudged elastic bands for a vacancy's hops, then single points of the smaller cell in PET-OMat (59 atoms, at least 3 paths, minima and saddles relaxed again with 239 atoms): 4.9 min on 16 vCPUs (Intel Xeon).", "The learned potential PET-MAD, finite-difference Hessian to precondition DFT's steps, 2 runs (59 atoms): 33 to 45 s each on 4 vCPUs (Intel Xeon).", "r²SCAN+rVV10 single point, 4 runs (59 atoms, 1 k-point, charged cell): 25 to 41 s each on 4 vCPUs (Intel Xeon), summing to 2.2 min.", "Together these used 4.4 vCPU-hours."]}}